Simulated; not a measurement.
{"formula": "La3Pd3Au2", "space_group": "P-62m", "property": "relaxed structure and formation energy", "method": {"name": "r²SCAN", "program": "dft", "known_error": "On alloys and other crystals with few anions or none in our tests, it missed measured formation enthalpies by 0.05 eV per atom and volumes by 1.5% on average. Its competing phases and elements may have used one too. Put on one zero, their energies agreed within 0.13 meV per atom in nine of ten, but about one magnetic run in fifty ended in another state."}, "notes": ["A learned potential took the relaxation's first steps, and DFT finished it. No distortion of lower symmetry was looked for, except any that an order of spins or orbitals brings, so the crystal may be unstable against one.", "The values with spin–orbit coupling rest on a further run, with no atom moved. All the others leave it out.", "The hull is built from a list of measured and predicted phases of these elements, in the same method. Most of those were relaxed by a learned potential and then loosely by DFT, which in a few left the potential's cell as it was.", "In our tests the cohesive energies of 22 transition metals missed by 0.4 eV per atom on average, and a compound carries its elements' errors in proportion.", "The states at the Fermi level are averaged over about 0.1 eV.", "The formation energy is relative to double hcp La, fcc Pd (ferromagnetic in r²SCAN, unlike the real metal; the moments lower that metal by about 10 meV per Pd atom) and fcc Au.", "Our list of phases has no other structure of this formula, so none was compared."], "structure": {"cell": {"a": 7.294, "c": 4.095}, "sites": [["La", "3f", 0.3373, 0, 0], ["Pd", "3g", 0.7729, 0, 0.5], ["Au", "2d", "1/3", "2/3", 0.5]], "relaxed_in": "r²SCAN", "before_relaxation": {"source": "a calculated one, made by putting other elements into a structure from the Materials Project or the Crystallography Open Database and relaxing it with the learned potential PET-OMat", "space_group": "P-62m", "cell": {"a": 7.319, "c": 4.128}, "sites": [["La", "3f", 0.3385, 0, 0], ["Pd", "3g", 0.7729, 0, 0.5], ["Au", "2d", "1/3", "2/3", 0.5]]}}, "values": {"formation_energy_eV_per_atom": -0.916, "energy_above_hull_meV_per_atom": 0, "cohesive_energy_eV_per_atom": 4.78, "band_gap_eV": 0.0, "states_at_fermi_level_per_eV_per_atom": 0.36, "unenhanced_sommerfeld_coefficient_mJ_per_K2_per_mol_of_atoms": 0.85, "density_g_per_cm3": 9.94, "volume_Å3_per_atom": 23.59, "magnetic_order": "none", "formation_energy_with_spin_orbit_eV_per_atom": -0.924, "band_gap_with_spin_orbit_eV": 0.0, "states_at_fermi_level_with_spin_orbit_per_eV_per_atom": 0.36, "dimensions_of_bonding": 3, "is_polar": false, "nearest_neighbours_Å": {"Pd–Pd": 2.87, "Pd–Au": 2.9, "La–Pd": 2.99}, "neighbours": {"La": "6 Pd (4 at 2.99 and 2 at 3.78 Å) and 4 Au at 3.17 Å", "Pd": "2 Pd at 2.87 Å, 2 Au at 2.90 Å and 6 La (4 at 2.99 and 2 at 3.78 Å)", "Au": "3 Pd at 2.90 Å and 6 La at 3.17 Å"}, "lowest_mixture_of_other_formulas": [{"formula": "La3Pd2Au3", "space_group": "Cmcm", "share_of_atoms": 0.667, "formation_energy_eV_per_atom": -0.9, "structure_is_from": "OQMD"}, {"formula": "La3Pd5", "space_group": "Fdd2", "share_of_atoms": 0.333, "formation_energy_eV_per_atom": -0.879, "structure_is_by_analogy": true}], "energy_above_that_mixture_meV_per_atom": -23}, "notes_on_the_results": {"notes": ["No lower state came from starting with parallel spins."]}, "run_times": {"relaxation_and_ground_state": ["The learned potential PET-MAD, first guess at the structure, which DFT may not use (8 atoms): 10 s on 4 vCPUs (Intel Xeon).", "r²SCAN single point, 5 runs (8 atoms): from 11 s (225 k-points, light settings) to 26 s (588 k-points) on 4 vCPUs (AMD EPYC), summing to 1.8 min.", "r²SCAN relaxation (8 atoms, 225 k-points, 5 steps): 23 s on 4 vCPUs (AMD EPYC).", "r²SCAN single point with band energies (8 atoms, 360 k-points, bands at 120 k-points): 46 s on 4 vCPUs (AMD EPYC).", "r²SCAN single point with density of states (8 atoms, 112 k-points, 896-point k-mesh for the density of states): 25 s on 4 vCPUs (AMD EPYC).", "r²SCAN+SOC single point with density of states (8 atoms, 112 k-points, 896-point k-mesh for the density of states): 33 s on 16 vCPUs (AMD EPYC).", "Together these used 23 vCPU-minutes."]}}